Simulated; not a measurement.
{"formula": "Zr4CoBi2", "space_group": "I4/mcm", "property": "plasma frequency and Fermi velocity", "method": {"name": "r²SCAN", "program": "The DFT code and BoltzTraP2 26.3.1", "known_error": "In our tests on 28 metals, its plasma frequencies missed the measured ones by 13% in the median and were mostly too high, most of all in the magnets Fe and FeSn, at 1.7 and 2.6 times the measured."}, "notes": ["BoltzTraP2 interpolated the bands from 457 irreducible k-points. The sums over the Fermi surface are at 300 K, without spin–orbit coupling. The plasma frequency is Drude's, unscreened. All electrons are taken to have one mean free path λ, which isn't calculated. Correlations that make electrons heavier are left out.", "The remaining notes are on the crystal's structure and ground state.", "r²SCAN puts the magnetic metals Cr, Fe and Co too low in energy beside many of their compounds, so one that has been made can seem unstable, most of all where that element is among its competing phases."], "values": {"plasma_frequency_eV": 1.88, "rms_fermi_velocity_1e5_m_per_s": 2.72, "resistivity_times_mean_free_path_1e-16_ohm_m2": 39.8, "lowest_plasma_frequency_eV": 1.4, "highest_plasma_frequency_eV": 2.58, "resistivity_times_mean_free_path_along_best_axis_1e-16_ohm_m2": 18.9, "resistivity_times_mean_free_path_along_worst_axis_1e-16_ohm_m2": 89.1}, "structure": {"cell": {"a": 11.129, "c": 5.225}, "sites": [["Zr", "16k", 0.0815, 0.1966, 0], ["Co", "4a", 0, 0, 0.25], ["Bi", "8h", 0.1407, 0.6407, 0]], "relaxed_in": "r²SCAN", "starting_structure": "a calculated one, made by putting other elements into a structure from the Materials Project or the Crystallography Open Database and relaxing it with the learned potential PET-OMat"}, "ground_state": {"method": "r²SCAN", "program": "dft", "energy_above_hull_meV_per_atom": 11, "magnetic_order": "none"}, "notes_on_the_results": {"notes": ["The plasma frequency is 1.40 eV in the ab plane and 2.58 along c, with a root mean square of 1.88. On their own k-mesh, these sums have 0.42 states per eV and atom at the Fermi level.", "The resistivity times λ is 89.1 × 10⁻¹⁶ Ω m² in the ab plane and 18.9 along c, with a harmonic mean of 39.8."]}, "run_times": {"this_property": ["r²SCAN single point with band energies, 7 runs (14 atoms, 160 k-points): from 12 s (bands at 42 k-points) to 38 s (bands at 320 k-points) on 16 vCPUs (AMD EPYC), summing to 3.0 min.", "BoltzTraP2, band interpolation and Boltzmann transport, 4 runs (14 atoms, 10 bands): from 4 s (42 irreducible k-points) to 6 s (457 irreducible k-points) on 4 vCPUs (AMD EPYC), summing to 18 s.", "Together these used 49 vCPU-minutes."]}}